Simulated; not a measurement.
{"formula": "SrAg2Sn2", "space_group": "I4/mmm", "property": "surface energy and work function", "of": {"face": "(1 0 1)", "terminations": ["Ag, with Sn at 0.56 Å beneath it as cut", "Sr, with Ag at 1.09 Å beneath it as cut"]}, "method": {"name": "r²SCAN on a slab", "program": "dft", "known_error": "In our r²SCAN tests, work functions were 0.2 eV too low on average and up to 0.7 (37 faces of 16 crystals), and five elements' mean surface energies within 21% of measurement; compounds' are untested."}, "notes": ["The surface stress is rough: in our test on one face of a metal, it went from 0.8 to 1.9 N/m with the mesh and the thickness.", "The cut breaks 13.6 Sr–Ag (3.74 Å), 13.6 Sr–Sn (3.61 Å), 6.8 Ag–Ag (3.32 Å) and 6.8 Ag–Sn (2.78 Å) bonds per nm², for the two new faces together.", "The slab's two sides differ, so its energy and stress are their means, and any pair of numbers is in the order of the terminations.", "The slab is bare and stoichiometric. A learned potential (PET-OMat) chose its cut and starting positions, from which r²SCAN relaxed it, with its middle held. A reconstruction may have been missed, and no other thickness was tried.", "The values leave out spin–orbit coupling."], "values": {"mean_surface_energy_J_per_m2": 0.77, "work_function_eV": [4.65, 2.26], "mean_tensile_surface_stress_averaged_over_directions_N_per_m": 0.5, "outer_atoms_move_out_from_slab_middle_A": [{"Ag": -0.54}, {"Sr": -0.4}]}, "structure": {"cell": {"a": 4.697, "c": 11.631}, "sites": [["Sr", "2a", 0, 0, 0], ["Ag", "4d", 0, 0.5, 0.25], ["Sn", "4e", 0, 0, 0.3787]], "relaxed_in": "r²SCAN", "starting_structure": "a measured one from the Crystallography Open Database", "slab": {"atoms": 20, "thickness_A": 17.4, "surface_cell": {"a": 4.7, "b": 6.7, "gamma": 110.5}}}, "ground_state": {"method": "r²SCAN", "program": "dft", "energy_above_hull_meV_per_atom": 0, "magnetic_order": "none"}, "notes_on_the_results": {"notes": ["Another cut of this face gives 0.72 J/m²."]}, "run_times": {"this_property": ["The learned potential PET-OMat, first guess at the structure, which DFT may not use (5 atoms): 10 s on 4 vCPUs (AMD EPYC).", "The learned potential PET-OMat, screening and relaxations of candidate slabs, 3 runs (at most 112 atoms): from 56 s (1 face) to 3.6 min (13 faces) on 16 vCPUs, summing to 5.5 min.", "r²SCAN relaxation in a fixed cell, 6 runs (cell with vacuum): from 43 s (30 atoms, 36 k-points, 5 steps) to 82 s (40 atoms, 24 k-points, 7 steps) on 16 vCPUs (AMD EPYC), summing to 6.5 min.", "r²SCAN single point, 10 runs: from 23 s (10 atoms, 972 k-points) to 98 s (20 atoms, 144 k-points, cell with vacuum) on 16 vCPUs (AMD EPYC), summing to 9.2 min.", "r²SCAN single point, 2 runs (5 atoms): 61 s (2,160 k-points) and 87 s (1,584 k-points) on 4 vCPUs (AMD EPYC).", "Together these used 5.8 vCPU-hours.", "These runs were for 6 cuts of its faces together."]}}